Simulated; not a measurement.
{"formula": "HfZrB4", "space_group": "Pmmm", "property": "plasma frequency and Fermi velocity", "method": {"name": "r²SCAN", "program": "The DFT code and BoltzTraP2 26.3.1", "known_error": "In our tests on 28 metals, its plasma frequencies missed the measured ones by 13% in the median and were mostly too high, most of all in the magnets Fe and FeSn, at 1.7 and 2.6 times the measured."}, "notes": ["BoltzTraP2 interpolated the bands from 3645 irreducible k-points. The sums over the Fermi surface are at 300 K, without spin–orbit coupling. The plasma frequency is Drude's, unscreened. All electrons are taken to have one mean free path λ, which isn't calculated. Correlations that make electrons heavier are left out."], "values": {"plasma_frequency_eV": 4.67, "rms_fermi_velocity_1e5_m_per_s": 9.81, "resistivity_times_mean_free_path_1e-16_ohm_m2": 22.5, "lowest_plasma_frequency_eV": 4.53, "highest_plasma_frequency_eV": 4.75, "resistivity_times_mean_free_path_along_best_axis_1e-16_ohm_m2": 21.6, "resistivity_times_mean_free_path_along_worst_axis_1e-16_ohm_m2": 24.0}, "structure": {"cell": {"a": 3.153, "b": 3.514, "c": 5.461}, "sites": [["Hf", "1a", 0, 0, 0], ["Zr", "1d", 0.5, 0, 0.5], ["B", "2r", 0, 0.5, 0.3316], ["B", "2t", 0.5, 0.5, 0.1654]], "relaxed_in": "r²SCAN", "starting_structure": "a calculated one from the Materials Project"}, "ground_state": {"method": "r²SCAN", "program": "dft", "energy_above_hull_meV_per_atom": 0, "magnetic_order": "none"}, "notes_on_the_results": {"notes": ["The plasma frequency is 4.75 eV along a, 4.72 along c and 4.53 along b, with a root mean square of 4.67. On their own k-mesh, these sums have 0.087 states per eV and atom at the Fermi level.", "The resistivity times λ is 21.6 × 10⁻¹⁶ Ω m² along a, 22.0 along c and 24.0 along b, with a harmonic mean of 22.5."]}, "run_times": {"this_property": ["r²SCAN single point with band energies, 4 runs (6 atoms, 720 k-points): from 9 s (bands at 208 k-points) to 15 s (bands at 320 k-points) on 4 vCPUs (AMD EPYC), summing to 48 s.", "r²SCAN single point with band energies, 4 runs (6 atoms, 720 k-points): from 5 s (bands at 544 k-points) to 10 s (bands at 1,823 k-points) on 16 vCPUs, summing to 31 s.", "BoltzTraP2, band interpolation and Boltzmann transport, 3 runs (6 atoms, 3 bands): from 7 s (208 irreducible k-points) to 13 s (1,364 irreducible k-points) on 4 vCPUs (AMD EPYC), summing to 28 s.", "BoltzTraP2, band interpolation and Boltzmann transport (6 atoms, 3 bands, 3,645 irreducible k-points): 44 s on 32 vCPUs (Intel Xeon).", "Together these used 37 vCPU-minutes."]}}